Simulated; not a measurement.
{"formula": "SrAu4Ga2Sn", "space_group": "R-3m", "property": "electric field gradients and quadrupole couplings", "method": {"name": "r²SCAN", "program": "dft", "known_error": "These runs use's own PAW data, which differ from the ground state's."}, "notes": ["The gradients are for atoms at rest. Vzz is the tensor's principal value of largest size. A coupling is the size of eQVzz/h, for the isotope's tabulated quadrupole moment Q (Stone, IAEA, INDC(NDS)-0833, 2021). A site's number counts its element's sites in the structure's order.", "Spin–orbit coupling is left out, which can move the gradients at and beside Au and Sn. In our tests it moved some heavy elements' by next to nothing, and Bi's in Bi₂Se₃ by over half."], "caution": "Some of these results are doubtful; see the notes after them.", "values": {"sites": {"Sr": {"Vzz_1e21_V_per_m2": -0.54, "asymmetry": 0.0, "isotope": "87Sr", "quadrupole_coupling_size_MHz": 4.0, "highest_NQR_line_MHz": 0.666}, "Au1": {"Vzz_1e21_V_per_m2": 4.65, "asymmetry": 0.0, "Vzz_axis": "along c", "isotope": "197Au", "quadrupole_coupling_size_MHz": 61.6, "highest_NQR_line_MHz": 30.8}, "Au2": {"Vzz_1e21_V_per_m2": 5.43, "asymmetry": 0.0, "Vzz_axis": "along c", "isotope": "197Au", "quadrupole_coupling_size_MHz": 71.9, "highest_NQR_line_MHz": 35.9}, "Ga": {"Vzz_1e21_V_per_m2": 10.3, "asymmetry": 0.0, "isotope": "69Ga", "quadrupole_coupling_size_MHz": 42.7, "highest_NQR_line_MHz": 21.4}, "Sn": {"Vzz_1e21_V_per_m2": 0.21, "asymmetry": 0.0}}}, "structure": {"cell": {"a": 4.364, "c": 31.548}, "sites": [["Sr", "3a", 0, 0, 0], ["Au", "6c", 0, 0, 0.1209], ["Au", "6c", 0, 0, 0.3998], ["Ga", "6c", 0, 0, 0.2527], ["Sn", "3b", 0, 0, 0.5]], "relaxed_in": "r²SCAN", "starting_structure": "a calculated one from the Alexandria database"}, "ground_state": {"method": "r²SCAN", "program": "dft", "energy_above_hull_meV_per_atom": 92, "magnetic_order": "none"}, "notes_on_the_results": {"notes": ["By Löwdin's projections in the DFT code, Au1's d orbitals hold 9.65 electrons, and dxy + dx²−y² − (dxz + dyz)/2 − dz² is −0.04, with z along the axis of Vzz; Au2's d orbitals hold 9.61 electrons, and dxy + dx²−y² − (dxz + dyz)/2 − dz² is −0.06, with z along the axis of Vzz. These counts move charge from anions to cations, so they compare only between sites with like neighbours, and to about 0.03 electron. A positive imbalance makes Vzz more positive, but uneven p orbitals, which aren't counted, often outweigh it.", "The gradient at Au1 and Au2 is less sure than the known error says. Those of linear gold(I) were 11 to 38% too small, and those of square-planar gold(III) up to 1.9 mm/s off, most of all where the measured one is near zero.", "At Sr, Ga and Sn, a coarser mesh of k-points may change the gradient by up to a quarter, or by 0.04 × 10²¹ V/m² where it is small."]}, "run_times": {"this_property": ["r²SCAN single point with electric field gradients (8 atoms, 2,700 k-points): 67 s on 4 vCPUs (Intel Xeon).", "r²SCAN single point with electric field gradients on a coarser k-mesh as a check (8 atoms, 1,250 k-points): 54 s on 4 vCPUs (Intel Xeon).", "r²SCAN single point (8 atoms, 675 k-points): 28 s on 4 vCPUs (AMD EPYC).", "Together these used 9.9 vCPU-minutes."]}}